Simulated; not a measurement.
{"formula": "Ca3RuO6", "space_group": "P2_1/c", "property": "lattice thermal conductivity", "of": {"temperature_K": 300}, "method": {"name": "the phonons' Boltzmann equation with three-phonon, four-phonon and isotope scattering but none by electrons or spins, and wave-like tunnelling between branches, on forces from r²SCAN", "program": "The DFT code, phono3py 4.13 and FourPhonon 1.3, with our own scripts for the force constants", "known_error": "In our test on six metals, against the lattice's part in published calculations that have the electrons' scattering, three came within 15% and three were about 2 to 4 times too high, and four carbides and nitrides that we checked for their high values were 4 to 9 times too high."}, "notes": ["The crystal is taken as perfectly ordered, and any mixing of its elements on one kind of site, as in a solid solution, would usually lower the conductivity, and greatly if their masses differ widely.", "The conductivity is a mean over directions, for the perfect lattice as it is at 0 K, whether or not that survives to this temperature.", "The force constants were fitted to the forces in 70 randomly displaced supercells, without the long-range forces of Born charges, which need a gap.", "The forces are those of the ferromagnetic state that was calculated, at 0 K. Heat that the spins carry is left out, and so is their scattering of phonons. That scattering would lower the lattice's part, above all where the spins are disordered.", "In r²SCAN the crystal has no gap, or one of under 0.1 eV. Heat that electrons carry, which is most of a good metal's, is left out, and so is their scattering of phonons. In our test, InAs, InSb and black phosphorus, whose calculated gaps are under 0.1 eV, came within 13% of their measured conductivities. Cu, TiC and θ-TaN came within 15% of the lattice's part in published calculations that have that scattering, but W was 4 times as high. Al was about 2 to 3.5 times as high as published even without it. TiN, HfN, TaC and NbC, which were checked for their high values, were 4 to 9 times as high as published lattice parts.", "The strongest bonds set the cubic forces' share, which says little of a loosely held atom.", "The carriers' medians are weighted by the heat that each mode carries, and that of the free path needn't be the product of the other two. These medians follow whichever modes still carry the heat, so more scattering can raise them.", "Branches are counted from the lowest at each wavevector.", "The phonons' mesh has 315 wavevectors, and a listed mode's share of the heat is that of all its equivalent wavevectors together. The modes nearest Γ also stand for the longer waves that the mesh misses, so their shares, and those of the lowest frequencies, depend on the mesh.", "Tunnelling between branches is in the conductivity, and is left out of the shares of the heat and of the medians.", "An element's sites are numbered in the order in which the structure lists them.", "The heat capacity and the diffusivity too are the vibrations' alone.", "The supercells' electrons are smeared by 0.2 eV, which weakens any anomaly that comes from the Fermi surface.", "Wavevectors q are in the reciprocal axes of the conventional cell.", "The remaining notes are on the crystal's structure and ground state.", "Without a U, r²SCAN can turn an insulating oxide or halide with moments into a metal.", "r²SCAN can give a metal moments that are too large, or that the real one lacks, and can choose the wrong order."], "caution": "The crystal's structure or ground state is in some doubt; see the notes after the results.", "values": {"conductivity_W_per_m_K": 3.0, "conductivity_by_axis_W_per_m_K": {"a": 3.0, "b": 2.8, "c": 3.2}, "isotopically_pure_conductivity_W_per_m_K": 3.0, "conductivity_in_100_nm_grains_W_per_m_K": 2.4, "conductivity_by_axis_within_one_100_nm_grain_W_per_m_K": {"a": 2.4, "b": 2.3, "c": 2.6}, "frequency_below_which_heat_is_carried_in_100_nm_grains_cm-1": {"50%": 77, "90%": 250}, "percent_of_heat_by_the_lowest_three_branches_in_100_nm_grains": 64, "lattice_thermal_diffusivity_mm2_per_s": 1.1, "isochoric_heat_capacity_MJ_per_m3_K": 2.63, "heat_carriers": {"median_free_path_nm": 22, "median_speed_km_per_s": 3.3, "median_lifetime_ps": 5.0, "percent_of_heat_capacity_that_carries_half_the_heat": 0.5}, "frequency_below_which_heat_is_carried_cm-1": {"50%": 64, "90%": 205}, "percent_of_heat_by_frequency_cm-1": {"0 to 50": 26, "50 to 100": 47, "100 to 150": 10, "150 to 200": 6, "200 to 250": 3, "250 to 300": 2, "300 to 350": 1, "over 350": 5}, "percent_of_heat_by_branch": {"1": 24, "2": 22, "3": 26, "4": 4, "5": 2, "6": 2, "7 to 60": 21}, "modes_that_carry_the_most_heat": [{"branch": 3, "at": "q = (1/9, 0, 0)", "equivalent_wavevectors": 2, "frequency_cm-1": 54, "speed_km_per_s": 6.4, "lifetime_ps": 14, "percent_of_heat": 4.2}, {"branch": 3, "at": "q = (1/9, 0, −1/5)", "equivalent_wavevectors": 2, "frequency_cm-1": 52, "speed_km_per_s": 6.6, "lifetime_ps": 13, "percent_of_heat": 3.9}, {"branch": 3, "at": "q = (0, 0, 1/5)", "equivalent_wavevectors": 2, "frequency_cm-1": 58, "speed_km_per_s": 6.6, "lifetime_ps": 10.0, "percent_of_heat": 3.3}, {"branch": 3, "at": "q = (0, 1/7, 0)", "equivalent_wavevectors": 2, "frequency_cm-1": 59, "speed_km_per_s": 6.9, "lifetime_ps": 8.1, "percent_of_heat": 3.3}, {"branch": 1, "at": "q = (1/9, 0, 0)", "equivalent_wavevectors": 2, "frequency_cm-1": 28, "speed_km_per_s": 4.0, "lifetime_ps": 26, "percent_of_heat": 3.1}, {"branch": 3, "at": "q = (1/9, 1/7, −1/5)", "equivalent_wavevectors": 4, "frequency_cm-1": 75, "speed_km_per_s": 6.1, "lifetime_ps": 5.9, "percent_of_heat": 2.9}, {"branch": 3, "at": "q = (1/9, 1/7, 0)", "equivalent_wavevectors": 4, "frequency_cm-1": 82, "speed_km_per_s": 6.3, "lifetime_ps": 3.9, "percent_of_heat": 2.0}, {"branch": 1, "at": "q = (0, 0, 1/5)", "equivalent_wavevectors": 2, "frequency_cm-1": 28, "speed_km_per_s": 3.6, "lifetime_ps": 20, "percent_of_heat": 1.9}], "heat_capacity_weighted_anharmonic_linewidth_percent_of_frequency": 3.3, "cubic_forces_at_classical_thermal_displacements_percent_of_harmonic": 17, "four_phonon_percent_of_heat_carrying_phonons_scattering": 13, "tunnelling_percent_of_conductivity": 18}, "structure": {"cell": {"a": 5.511, "b": 5.788, "c": 9.641, "beta": 124.73}, "sites": [["Ca", "2a", 0, 0, 0], ["Ca", "4e", 0.2657, 0.0632, 0.7461], ["Ru", "2d", 0.5, 0, 0.5], ["O", "4e", 0.1592, 0.0478, 0.2749], ["O", "4e", 0.2735, 0.6791, 0.0555], ["O", "4e", 0.4009, 0.2242, 0.0688]], "relaxed_in": "r²SCAN", "starting_structure": "a guess, made by putting other elements into another crystal's structure, and relaxing or resizing it with learned potentials"}, "ground_state": {"method": "r²SCAN", "program": "dft", "energy_above_hull_meV_per_atom": 8, "magnetic_order": "ferromagnetic"}, "notes_on_the_results": {"notes": ["The conductivity would be 13% higher without four-phonon scattering, and unchanged in the relaxation-time approximation.", "Our own correction for the longest sound waves, which phono3py's mesh samples poorly, gives 15% of the conductivity.", "The grains' walls are taken to scatter every phonon. The conductivity in grains includes 0.56 W/(m K) of tunnelling, which was calculated again with the walls' scattering added to the modes' widths. The values by axis within one grain include tunnelling.", "Tunnelling isn't calculated again for the mean values without four-phonon scattering and with one isotope of each element, but is held at 0.55 W/(m K).", "By the fitted force constants, the lowest optical mode at Γ is 89 cm⁻¹, with 36% of its kinetic energy on Ru, 34% on O (18% on O2 and 13% on O3) and 30% on Ca (26% on Ca2); and the lowest mode of the waves that double the cell, at q = (1/2, 0, 0), is 56 cm⁻¹, with 57% of its kinetic energy on Ca (34% on Ca2 and 23% on Ca1) and 43% on O (19% on O1 and 16% on O3). A mode can be low because its atoms are heavy, so these shares needn't show which atom is held most loosely.", "A separate calculation of its harmonic spectrum, by frozen waves, found no imaginary mode at its own wavevectors.", "The remaining notes are on the crystal's structure and ground state.", "The ground state leaves out spin–orbit coupling, which is strong on Ru, and can change or remove the moments, and with them the order and any gap."]}, "run_times": {"this_property": ["Drawing of randomly displaced supercells: 2 s on 4 vCPUs (AMD EPYC).", "r²SCAN single point, 74 runs (spin-polarised): from 54 s (80 atoms, 18 k-points) to 4.3 min (100 atoms, 36 k-points) on 16 vCPUs (AMD EPYC), summing to 2.5 h.", "phono3py and FourPhonon, phonon Boltzmann transport with three-phonon scattering and randomly sampled four-phonon processes, after a fit of force constants to given forces (20 atoms, 315 three-phonon q-points): 5.0 min on 16 vCPUs (Intel Xeon).", "Together these used 41 vCPU-hours."]}}